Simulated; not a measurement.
{"formula": "RbLi2SbI6", "space_group": "R-3", "property": "electric field gradients and quadrupole couplings", "method": {"name": "r²SCAN+rVV10", "program": "dft", "known_error": "In our tests on 74 crystals, 83 quadrupole couplings of various elements lay typically 10% from the measured ones, and within 25% four times in five, though small ones can be far off."}, "notes": ["The gradients are for atoms at rest. Vzz is the tensor's principal value of largest size. A coupling is the size of eQVzz/h, for the isotope's tabulated quadrupole moment Q (Stone, IAEA, INDC(NDS)-0833, 2021).", "Spin–orbit coupling is left out, which can move the gradients at and beside Sb and I. In our tests it moved some heavy elements' by next to nothing, and Bi's in Bi₂Se₃ by over half.", "The remaining notes are on the crystal's structure and ground state.", "The gap of a halide in r²SCAN+rVV10 is typically 25 to 35% too narrow, by our tests.", "With spin–orbit coupling a gap in r²SCAN+rVV10 is usually too narrow, so it needn't be nearer the real one than the gap without."], "structure": {"cell": {"a": 7.439, "c": 25.842}, "sites": [["Rb", "3a", 0, 0, 0], ["Li", "6c", 0, 0, 0.1669], ["Sb", "3b", 0, 0, 0.5], ["I", "18f", -0.002, 0.3252, 0.7673]], "relaxed_in": "r²SCAN+rVV10", "starting_structure": "a calculated one from the Alexandria database"}, "values": {"sites": {"Rb": {"Vzz_1e21_V_per_m2": -2.49, "asymmetry": 0.0, "isotope": "87Rb", "quadrupole_coupling_size_MHz": 8.05, "highest_NQR_line_MHz": 4.02}, "Li": {"Vzz_1e21_V_per_m2": 0.0}, "Sb": {"Vzz_1e21_V_per_m2": -0.46, "asymmetry": 0.0, "isotope": "121Sb", "quadrupole_coupling_size_MHz": 5.98, "highest_NQR_line_MHz": 1.79}, "I": {"Vzz_1e21_V_per_m2": 34.1, "asymmetry": 0.08, "Vzz_axis": "towards a neighbouring Sb", "isotope": "127I", "quadrupole_coupling_size_MHz": 567, "highest_NQR_line_MHz": 170}}}, "ground_state": {"method": "r²SCAN+rVV10", "program": "dft", "energy_above_hull_meV_per_atom": 33, "magnetic_order": "none"}, "notes_on_the_results": {"notes": ["Among the atoms of I, Vzz lies along 3 different directions.", "By Löwdin's projections, I's p orbital along the axis of Vzz holds 1.63 electrons, and the two across it 1.92 each on average. These counts move charge from anions to cations, so they compare only between sites with like neighbours, and to about 0.03 electron. In our tests such counts followed large changes of a gradient, but not always those of about 10%.", "At Li, Vzz is under 0.005 in size, and is counted as zero."]}, "run_times": {"this_property": ["r²SCAN+rVV10 single point with electric field gradients (10 atoms, 100 k-points): 25 s on 4 vCPUs (Intel Xeon).", "r²SCAN+rVV10 single point (10 atoms, 100 k-points): 32 s on 4 vCPUs (Intel Xeon).", "Together these used 3.8 vCPU-minutes."]}}